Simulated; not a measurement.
{"material": "amorphous Ta₀.₈Y₀.₂O₂.₃ on monolayer WS₂", "family": "amorphous insulators on monolayer channels", "design": {"channel": "WS2", "host": "Ta", "guest": "Y", "share": 0.2, "nitrogen": 0}, "what": "one cell of amorphous Ta₀.₈Y₀.₂O₂.₃", "formula": "Ta24Y6O69", "method": "Quenched from the melt with the learned potential PET-MAD, which also gave the vibrations, and relaxed with its cell in r²SCAN (our DFT code). The gap with vibrations is from one snapshot, so its difference from the gap at rest is noisy. A gap is at Γ. It passes over one filled level for every 20 anions, and up to as many empty ones that are spread over fewer than ten atoms. The optical permittivity is from r²SCAN in VASP.", "check_against_measurements": {"summary": "This method failed its check, against 20 barriers for holes by photoemission on MoS₂ and WS₂ of one or more layers. A change of insulator was 1.31 eV off (root mean square), where 0.5 was allowed and predicting no change gives 1.28. The values were 1.0 eV off, and the worst, one each of TiO₂ and ZnO, 2.5 eV. Three changes of channel on silica were 0.95 eV off, against 0.57. Six conduction edges by internal photoemission were from 0.4 eV too low to 1.4 eV too high. These figures are from before hydrogen was tethered to the anions in the melt. The channel's gap, which the barrier for electrons subtracts, is unchecked, as are the density, the permittivity and the bonds.", "properties": {}}, "caveats": ["By our own rule, a cell is partly crystallised if its cations' strongest Bragg peak is over half a perfect crystal's. Glassy ones have 0.15 to 0.4 of it, and some lie between.", "The hybrid's gaps of these glasses can miss those of real films by about 2 eV either way. Silica's is 9.9 eV against a measured 8.9 (Afanas'ev and Stesmans, 2000)."], "quench_ps": 13.8, "partly_crystallised": false, "density_g_cm3": 6.951, "optical_permittivity_zz": 3.937, "gap_ev": {"r2scan": 4.088, "hse06": 5.15, "dielectric_dependent_pbe0": 5.956, "dielectric_dependent_pbe0_with_vibrations": 5.533}, "cations": {"Ta": {"anions_around": 5.708, "median_bond_angstrom": 1.967}, "Y": {"anions_around": 6.833, "median_bond_angstrom": 2.318}}, "largest_force_left_ev_angstrom": 0.059, "structure_from_learned_potential": {"lattice_angstrom": [[11.354, 0.0, 0.0], [0.0, 11.354, 0.0], [0.0, 0.0, 11.354]], "sites_fractional": [["O", 0.2633, 0.2991, 0.818], ["Ta", 0.47, 0.9688, 0.185], ["Ta", 0.6999, 0.8073, 0.6712], ["O", 0.4519, 0.6554, 0.0729], ["O", 0.6524, 0.6578, 0.6478], ["O", 0.11, 0.794, 0.7271], ["O", 0.6513, 0.9238, 0.5546], ["Ta", 0.8043, 0.3304, 0.4785], ["O", 0.2816, 0.2133, 0.0907], ["O", 0.9788, 0.0134, 0.6658], ["Ta", 0.2198, 0.0022, 0.2817], ["O", 0.8199, 0.2928, 0.6438], ["O", 0.1301, 0.4403, 0.0659], ["O", 0.5383, 0.8773, 0.0551], ["O", 0.8045, 0.5299, 0.1416], ["Ta", 0.2356, 0.4977, 0.3913], ["O", 0.8473, 0.9958, 0.3998], ["O", 0.9899, 0.7685, 0.3884], ["Ta", 0.1382, 0.2856, 0.1587], ["O", 0.4669, 0.708, 0.4758], ["O", 0.4698, 0.6111, 0.849], ["Ta", 0.6898, 0.0266, 0.4281], ["O", 0.2175, 0.6505, 0.5079], ["O", 0.924, 0.4446, 0.9589], ["Y", 0.5185, 0.3429, 0.4244], ["O", 0.1675, 0.1902, 0.6567], ["O", 0.3782, 0.0579, 0.3034], ["O", 0.3637, 0.9344, 0.5669], ["Ta", 0.4335, 0.2662, 0.1], ["O", 0.5161, 0.1103, 0.0847], ["Ta", 0.7754, 0.5556, 0.9733], ["O", 0.9904, 0.2364, 0.8214], ["O", 0.2131, 0.0279, 0.8485], ["O", 0.0871, 0.9311, 0.1849], ["O", 0.6113, 0.9993, 0.2907], ["O", 0.6387, 0.4062, 0.5691], ["O", 0.4927, 0.056, 0.8469], ["Ta", 0.4693, 0.6614, 0.2356], ["O", 0.303, 0.9546, 0.1291], ["O", 0.8039, 0.6312, 0.3906], ["O", 0.0676, 0.5448, 0.3662], ["Y", 0.3743, 0.9402, 0.756], ["Ta", 0.9615, 0.8735, 0.74], ["O", 0.6562, 0.2044, 0.7777], ["O", 0.5191, 0.4114, 0.7646], ["Ta", 0.2743, 0.3326, 0.6363], ["Ta", 0.93, 0.2787, 0.9799], ["O", 0.64, 0.6936, 0.2213], ["Ta", 0.0664, 0.5713, 0.987], ["O", 0.4028, 0.2615, 0.5761], ["O", 0.7785, 0.2325, 0.9788], ["Ta", 0.1798, 0.6391, 0.6851], ["O", 0.5576, 0.8295, 0.7855], ["O", 0.8923, 0.4649, 0.5021], ["Y", 0.0364, 0.1341, 0.5249], ["O", 0.092, 0.1936, 0.0012], ["O", 0.3176, 0.6065, 0.291], ["O", 0.6687, 0.1845, 0.4618], ["O", 0.7458, 0.4744, 0.8241], ["O", 0.1509, 0.1606, 0.2708], ["Y", 0.4727, 0.579, 0.6381], ["Ta", 0.6849, 0.3553, 0.7236], ["O", 0.0292, 0.6071, 0.6174], ["Y", 0.1705, 0.8836, 0.9983], ["O", 0.9163, 0.2319, 0.4213], ["Ta", 0.9643, 0.9036, 0.3044], ["O", 0.3807, 0.4216, 0.0395], ["Ta", 0.3308, 0.791, 0.4968], ["Ta", 0.1509, 0.1819, 0.8343], ["O", 0.2501, 0.8583, 0.3654], ["Ta", 0.9605, 0.6148, 0.4646], ["Ta", 0.4933, 0.4624, 0.9278], ["Ta", 0.7135, 0.5556, 0.2775], ["O", 0.3492, 0.8228, 0.9125], ["O", 0.6215, 0.4901, 0.0222], ["O", 0.6866, 0.6999, 0.9568], ["O", 0.1386, 0.7008, 0.0488], ["Ta", 0.5016, 0.7625, 0.9372], ["O", 0.4543, 0.8237, 0.268], ["O", 0.8575, 0.8714, 0.1883], ["Y", 0.814, 0.8524, 0.001], ["O", 0.9124, 0.6619, 0.9717], ["O", 0.8637, 0.789, 0.6149], ["O", 0.328, 0.7337, 0.674], ["O", 0.9694, 0.2866, 0.1478], ["Ta", 0.6144, 0.1269, 0.925], ["O", 0.129, 0.5738, 0.8373], ["O", 0.4806, 0.2915, 0.2484], ["O", 0.7952, 0.8577, 0.8022], ["O", 0.3794, 0.4693, 0.4807], ["O", 0.2872, 0.4999, 0.6898], ["O", 0.9894, 0.9003, 0.9068], ["O", 0.7172, 0.0106, 0.9646], ["O", 0.5434, 0.5213, 0.3073], ["O", 0.1717, 0.3742, 0.5127], ["O", 0.7169, 0.393, 0.3457], ["O", 0.0824, 0.0003, 0.401], ["O", 0.5365, 0.2884, 0.9613], ["O", 0.2225, 0.3826, 0.2735]]}, "structure_after_r2scan": {"lattice_angstrom": [[11.601, 0.103, -0.14], [0.103, 11.356, 0.135], [-0.14, 0.135, 10.847]], "sites_fractional": [["O", 0.3082, 0.2879, 0.827], ["Ta", 0.4476, 0.9649, 0.2007], ["Ta", 0.6618, 0.8243, 0.6983], ["O", 0.4452, 0.661, 0.0959], ["O", 0.6506, 0.6755, 0.6509], ["O", 0.1456, 0.818, 0.7008], ["O", 0.6411, 0.9301, 0.5609], ["Ta", 0.8164, 0.3434, 0.4984], ["O", 0.2631, 0.2301, 0.0637], ["O", 0.9981, 0.0223, 0.6397], ["Ta", 0.1978, 0.9969, 0.2782], ["O", 0.818, 0.2715, 0.6622], ["O", 0.1112, 0.427, 0.0253], ["O", 0.5199, 0.88, 0.068], ["O", 0.8322, 0.557, 0.1421], ["Ta", 0.2243, 0.4904, 0.4029], ["O", 0.8332, 0.985, 0.3919], ["O", 0.9788, 0.7562, 0.3545], ["Ta", 0.1211, 0.2877, 0.1535], ["O", 0.4752, 0.6754, 0.4613], ["O", 0.4867, 0.6076, 0.8602], ["Ta", 0.6861, 0.0298, 0.4289], ["O", 0.2364, 0.647, 0.5011], ["O", 0.9149, 0.4739, 0.9272], ["Y", 0.5302, 0.3313, 0.435], ["O", 0.2035, 0.1787, 0.6701], ["O", 0.3527, 0.0529, 0.3115], ["O", 0.3751, 0.9229, 0.5474], ["Ta", 0.4179, 0.2693, 0.0995], ["O", 0.4787, 0.1049, 0.0847], ["Ta", 0.7745, 0.5745, 0.9739], ["O", 0.0446, 0.2839, 0.8038], ["O", 0.2071, 0.0243, 0.8654], ["O", 0.0726, 0.9375, 0.1688], ["O", 0.5897, 0.0062, 0.2956], ["O", 0.6516, 0.3992, 0.5851], ["O", 0.444, 0.0503, 0.8385], ["Ta", 0.4736, 0.6456, 0.2729], ["O", 0.2885, 0.945, 0.1299], ["O", 0.8052, 0.6219, 0.3915], ["O", 0.0678, 0.5453, 0.3926], ["Y", 0.3365, 0.9242, 0.7423], ["Ta", 0.9879, 0.8769, 0.7077], ["O", 0.6198, 0.1843, 0.7686], ["O", 0.5174, 0.3993, 0.7692], ["Ta", 0.3106, 0.3219, 0.6424], ["Ta", 0.9498, 0.3066, 0.9453], ["O", 0.6323, 0.6925, 0.24], ["Ta", 0.0544, 0.5846, 0.9855], ["O", 0.4268, 0.2351, 0.581], ["O", 0.8031, 0.267, 0.8994], ["Ta", 0.2038, 0.6389, 0.6889], ["O", 0.5317, 0.8419, 0.7954], ["O", 0.8887, 0.4795, 0.5441], ["Y", 0.0775, 0.1602, 0.5095], ["O", 0.0724, 0.1813, 0.9993], ["O", 0.3239, 0.5783, 0.296], ["O", 0.6799, 0.1876, 0.461], ["O", 0.7011, 0.4741, 0.8496], ["O", 0.1455, 0.1667, 0.2781], ["Y", 0.4848, 0.5688, 0.6443], ["Ta", 0.6909, 0.3275, 0.7497], ["O", 0.0641, 0.5901, 0.6276], ["Y", 0.161, 0.864, 0.9982], ["O", 0.9325, 0.2524, 0.4387], ["Ta", 0.951, 0.9035, 0.2922], ["O", 0.4019, 0.4292, 0.0367], ["Ta", 0.3442, 0.7839, 0.4724], ["Ta", 0.1826, 0.1882, 0.8549], ["O", 0.2243, 0.8535, 0.368], ["Ta", 0.9549, 0.6289, 0.4846], ["Ta", 0.5277, 0.459, 0.9358], ["Ta", 0.7204, 0.5517, 0.2691], ["O", 0.3347, 0.8066, 0.9151], ["O", 0.6385, 0.5051, 0.0632], ["O", 0.6845, 0.7189, 0.9447], ["O", 0.1085, 0.691, 0.0921], ["Ta", 0.484, 0.7575, 0.9591], ["O", 0.4302, 0.8193, 0.2998], ["O", 0.8466, 0.8911, 0.164], ["Y", 0.8222, 0.867, 0.9709], ["O", 0.9069, 0.6813, 0.9532], ["O", 0.9299, 0.7645, 0.5887], ["O", 0.3532, 0.7269, 0.6628], ["O", 0.958, 0.3027, 0.1299], ["Ta", 0.5668, 0.1092, 0.9176], ["O", 0.147, 0.6324, 0.8592], ["O", 0.4478, 0.2842, 0.2601], ["O", 0.8096, 0.8635, 0.7569], ["O", 0.3804, 0.4449, 0.5059], ["O", 0.2929, 0.497, 0.7062], ["O", 0.9969, 0.8932, 0.8851], ["O", 0.6869, 0.0056, 0.9408], ["O", 0.5544, 0.5019, 0.3151], ["O", 0.1893, 0.3476, 0.5118], ["O", 0.7381, 0.3934, 0.3465], ["O", 0.0628, 0.0008, 0.3922], ["O", 0.5543, 0.2796, 0.9835], ["O", 0.1904, 0.3951, 0.2627]]}, "run_times": ["r²SCAN and HSE06 on the channel in our DFT code, 2 runs (3 to 12 atoms): 22 to 28 s each on 16 vCPUs (AMD EPYC, Intel Xeon).", "melt, quench and vibrations of the glass with PET-MAD, 6 runs (99 atoms): 1,159 to 2,492 s each on 4 vCPUs (AMD EPYC, Intel Xeon).", "r²SCAN relaxation of the glass in our DFT code, 6 runs (99 atoms): 208 to 518 s each on 16 vCPUs (AMD EPYC, Intel Xeon).", "levels of the glass in our DFT code, once with HSE06 and twice with dielectric-dependent PBE0, 6 runs (99 atoms): 199 to 825 s each on 16 vCPUs (AMD EPYC, Intel Xeon).", "melt and quench of the film with PET-MAD, 16 runs (124 atoms): 1,203 to 2,579 s each on 4 vCPUs (AMD EPYC, Intel Xeon).", "relaxation of the sheet on the film with PET-MAD and D3, 16 runs (160 atoms): 367 to 577 s each on 4 vCPUs (AMD EPYC, Intel Xeon).", "r²SCAN+rVV10 relaxation of the stack in our DFT code, 16 runs (160 atoms): 64 to 126 s each on 16 vCPUs (AMD EPYC, Intel Xeon)."]}